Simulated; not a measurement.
{"formula": "CsAuSiSe3", "space_group": "C2/m", "property": "refractive index and optical absorption", "method": {"name": "r²SCAN+rVV10 by independent particles, moved to HSE06's gap, without excitons, local fields, phonons or spin–orbit coupling", "program": "dft", "known_error": "In our tests on 54 crystals with direct gaps over 1.2 eV, it missed the refractive index measured below the gap by 3% on average, while Abbe numbers were about a quarter too high, and absorption near the edge was often only half the measured."}, "notes": ["If p, d or f levels of Au form a band edge, spin–orbit coupling mixes them, which can brighten a weak or forbidden transition, though not one that parity forbids, and can shrink the spread between polarisations.", "The onsets share the error of HSE06's gap. In our tests on 150 semiconductors to which it gave 1 to 4 eV, HSE06 missed the measured gap by 0.3 eV on average, and was up to about 1 eV too narrow in ionic ones.", "The remaining notes are on the crystal's structure and ground state.", "The gap in r²SCAN+rVV10 is typically 20 to 30% too narrow, by our tests."], "values": {"refractive_index_at_long_wavelengths": 2.25, "electronic_permittivity": 5.07, "refractive_index_at_589_nm": 2.37, "refractive_index_at_589_nm_by_polarisation": {"at 6° from a": 2.24, "along b": 2.35, "nearly perpendicular to the ab plane": 2.52}, "birefringence_at_long_wavelengths": 0.244, "birefringence_at_589_nm": 0.289, "abbe_number": null, "onset_of_direct_absorption_at_1_per_μm_eV": 3.19, "onset_above_band_gap_eV": 0.86, "onset_of_direct_absorption_at_10_per_μm_eV": 3.76, "direct_absorption_at_589_nm_per_μm": 0, "efficiency_of_an_ideal_solar_cell_0.5_μm_thick_by_direct_absorption_percent": 3.8}, "structure": {"cell": {"a": 13.386, "b": 7.52, "c": 7.963, "beta": 110.69}, "sites": [["Cs", "4i", 0.149, 0, 0.7533], ["Au", "4g", 0, 0.2506, 0], ["Si", "4i", 0.4318, 0, 0.616], ["Se", "4i", 0.3846, 0, 0.3054], ["Se", "8j", 0.1261, 0.2427, 0.3049]], "relaxed_in": "r²SCAN+rVV10", "starting_structure": "a guess, made by putting other elements into another crystal's structure, and relaxing or resizing it with learned potentials"}, "ground_state": {"method": "r²SCAN+rVV10", "program": "dft", "energy_above_hull_meV_per_atom": 8, "magnetic_order": "none"}, "notes_on_the_results": {"notes": ["Every transition is moved up by 0.60 eV, which makes the least direct gap 2.55 eV, as in HSE06. The band gap in HSE06 is 2.33 eV, and without phonons nothing is absorbed between the two.", "The transition across r²SCAN+rVV10's least direct gap, at Γ, is forbidden or nearly so: its Kane energy 2|p|²/m is under 0.01 eV. The first transition at that point whose mean Kane energy is 1 eV or more lies 1.51 eV higher.", "Direct absorption that is under 1 per μm, but can still matter in a thick piece, begins at the least direct gap of 2.55 eV.", "Some polarisation reaches 1 per μm at 2.81 eV, and at 3.35 eV all of them do, a spread of 0.54 eV. The first polarisation lies along b and the last at 54° from a, 90° apart.", "Up to 10 eV, the mean ε₂, smoothed by 0.1 eV, has peaks of 7.2 at 5.7 eV and 7.1 at 7.5 eV.", "The mean index rises by 0.1071 from 656 to 486 nm, for an Abbe number of 12.8, which doesn't count, since the crystal absorbs at or near those wavelengths.", "Sunlight (AM1.5G) offers 8.4 mA/cm² above the band gap of 2.33 eV, of which a film 500 nm thick on a mirror, with no reflection at its front, absorbs 2.1 by direct transitions. With only the radiative loss of a perfect absorber with that gap, a film's efficiency would be 3.8%."]}, "run_times": {"this_property": ["HSE06 single point with band energies (12 atoms, 3×3×3 k-mesh, bands at 4 k-points): 27 s on 16 vCPUs (Intel Xeon).", "r²SCAN+rVV10 single point with independent-particle optics (12 atoms, 48 k-points, 146 bands, k·p interpolation between the k-points): 3.6 min on 4 vCPUs (Intel Xeon).", "r²SCAN+rVV10 single point with independent-particle optics (12 atoms, 48 k-points, 1 k-point for the optics, 24 empty bands): 87 s on 4 vCPUs (Intel Xeon).", "Together these used 27 vCPU-minutes."]}}